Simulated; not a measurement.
{"formula": "Sc3IrZn2", "space_group": "Cmmm", "property": "surface energy and work function", "of": {"face": "(1 3 0)", "terminations": ["3 Sc, with IrZn2 at 1.65 Å beneath it as cut", "IrZn2, with 3 Sc at 1.65 Å beneath it as cut"]}, "method": {"name": "r²SCAN on a slab", "program": "dft", "known_error": "In our r²SCAN tests, work functions were 0.2 eV too low on average and up to 0.7 (37 faces of 16 crystals), and five elements' mean surface energies within 21% of measurement; compounds' are untested."}, "notes": ["The surface stress is rough: in our test on one face of a metal, it went from 0.8 to 1.9 N/m with the mesh and the thickness.", "The cut breaks 24.7 Sc–Zn (2.85 to 2.89 Å), 12.4 Sc–Ir (2.76 to 2.85 Å), 9.3 Sc–Sc (3.22 to 3.43 Å), 6.2 Ir–Zn (3.33 Å) and 3.1 Zn–Zn (3.21 Å) bonds per nm², for the two new faces together.", "The slab's two sides differ, so its energy and stress are their means, and any pair of numbers is in the order of the terminations.", "The slab is bare and stoichiometric. A learned potential (PET-OMat) chose its cut and starting positions, from which r²SCAN relaxed it, with its middle held. A reconstruction may have been missed, and no other thickness was tried.", "The values leave out spin–orbit coupling."], "structure": {"cell": {"a": 4.664, "b": 13.935, "c": 3.275}, "sites": [["Sc", "2a", 0, 0, 0], ["Sc", "4i", 0, 0.3404, 0], ["Ir", "2c", 0.5, 0, 0.5], ["Zn", "4j", 0, 0.1707, 0.5]], "relaxed_in": "r²SCAN", "starting_structure": "a calculated one from the Alexandria database", "slab": {"atoms": 30, "thickness_A": 16.5, "surface_cell": {"a": 3.27, "b": 9.87, "gamma": 90.0}}}, "values": {"mean_surface_energy_J_per_m2": 1.81, "work_function_eV": [3.4, 4.12], "mean_tensile_surface_stress_averaged_over_directions_N_per_m": 1.1, "outer_atoms_move_out_from_slab_middle_A": [{"Sc": -0.07}, {"Zn": {"least": 0.05, "greatest": 0.15}, "Ir": -0.41}]}, "ground_state": {"method": "r²SCAN", "program": "dft", "energy_above_hull_meV_per_atom": 4, "magnetic_order": "none"}, "notes_on_the_results": {"notes": ["Another cut of this face gives 1.76 J/m²."]}, "run_times": {"this_property": ["The learned potential PET-OMat, first guess at the structure, which DFT may not use (6 atoms): 10 s on 4 vCPUs (AMD EPYC).", "The learned potential PET-OMat, screening and relaxations of candidate slabs, 4 runs (at most 112 atoms): from 35 s (1 face) to 2.2 min (13 faces) on 16 vCPUs, summing to 4.6 min.", "r²SCAN relaxation in a fixed cell, 5 runs (cell with vacuum): from 12 s (12 atoms, 88 k-points, 5 steps) to 4.7 min (30 atoms, 44 k-points, 6 steps) on 16 vCPUs, summing to 8.8 min.", "r²SCAN single point (12 atoms, 204 k-points, cell with vacuum): 47 s on 4 vCPUs (AMD EPYC).", "r²SCAN single point, 9 runs: from 12 s (6 atoms, 2,040 k-points) to 2.0 min (30 atoms, 102 k-points, cell with vacuum) on 16 vCPUs, summing to 7.0 min.", "Together these used 5.5 vCPU-hours.", "These runs were for 5 cuts of its faces together."]}}